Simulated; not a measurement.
{"formula": "Ba2Np3Se8", "space_group": "C2/m", "property": "band gap", "method": {"name": "HSE06, without phonons or spin–orbit coupling", "program": "dft", "known_error": "We have no test on such magnets, and in our tests on four magnetic dioxides of actinides HSE06 missed the measured gap by 0.3 eV on average."}, "notes": ["Whether the gap is direct is judged in the zone of the magnetic cell, which is twice as large as the crystal's primitive cell and folds its bands.", "Spin–orbit coupling, which is left out, splits a partly filled f shell, and may change this gap markedly.", "The remaining notes are on the crystal's structure and ground state.", "A partly filled 5f shell has several states in r²SCAN, and a calculation can end in one that is up to 0.1 eV per atom above the lowest, with another gap and another ranking of the magnetic orders.", "The ground state's moments on neptunium are the spins alone, without the orbital moments that spin–orbit coupling brings. The real moments on neptunium, and their order, may be quite different, or they may vanish.", "r²SCAN puts the filled 5f levels of neptunium too high and the empty ones too low, so the real gap may be much wider than r²SCAN's.", "r²SCAN+rVV10 can choose the wrong magnetic order, or give one to a crystal that really has none."], "structure": {"cell": {"a": 15.341, "b": 8.467, "c": 7.252, "beta": 109.08}, "sites": [["Ba", "4i", 0.2712, 0, 0.8342], ["Np", "2a", 0, 0, 0], ["Np", "4h", 0, 0.2569, 0.5], ["Se", "4i", 0.1044, 0, 0.4058], ["Se", "4i", 0.3831, 0, 0.5262], ["Se", "8j", 0.1077, 0.2271, 0.8962]], "relaxed_in": "r²SCAN+rVV10", "starting_structure": "a calculated one from the Alexandria database"}, "values": {"band_gap_eV": 1.91, "gap_type": "indirect", "least_direct_gap_eV": 1.96, "band_gap_with_spin_orbit_eV": null}, "ground_state": {"method": "r²SCAN+rVV10", "program": "dft", "energy_above_hull_meV_per_atom": 78, "band_gap_eV": 0.99, "band_gap_with_spin_orbit_eV": 0.92, "magnetic_order": "antiferromagnetic"}, "notes_on_the_results": {"notes": ["HSE06 with spin–orbit coupling isn't set up here for magnets. The change that the coupling makes in r²SCAN+rVV10 would leave a gap of 1.84 eV, but what it does to this partly filled shell there needn't hold in HSE06."]}, "run_times": {"this_property": ["HSE06 single point with band energies, with its SCF unconverged, 2 runs (26 atoms, 12 k-points, bands at 5 k-points, spin-polarised): 5.2 to 8.0 min each on 32 vCPUs (Intel Xeon).", "PBEsol+U single point, 2 runs (26 atoms, 3 k-points, spin-polarised): 5.0 to 7.8 min each on 4 vCPUs (Intel Xeon).", "PBEsol+U search for the lowest filling of the orbitals (26 atoms, 3 k-points, spin-polarised, light settings): 12 min on 4 vCPUs (Intel Xeon).", "HSE06 single point with band energies (26 atoms, 12 k-points, bands at 5 k-points, spin-polarised): 56 min on 32 vCPUs (Intel Xeon).", "Together these used 38 vCPU-hours."]}}